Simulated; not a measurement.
{"formula": "La3InS6", "space_group": "P2_12_12", "property": "lattice thermal conductivity", "of": {"temperature_K": 600}, "method": {"name": "the phonons' Boltzmann equation with three-phonon, four-phonon and isotope scattering, and wave-like tunnelling between branches, on forces from r²SCAN", "program": "The DFT code, phono3py 4.13 and FourPhonon 1.3, with our own scripts for the force constants", "known_error": "In our test of r²SCAN near 300 K on 7 crystals with such strongly damped phonons, it was typically a factor of 1.4 from the measured value, and mostly too low."}, "notes": ["The conductivity is a mean over directions, for the perfect lattice as it is at 0 K, whether or not that survives to this temperature.", "The force constants were fitted to the forces in 70 randomly displaced supercells, with Born charges found by perturbation theory with r²SCAN.", "The strongest bonds set the cubic forces' share, which says little of a loosely held atom.", "The carriers' medians are weighted by the heat that each mode carries, and that of the free path needn't be the product of the other two. These medians follow whichever modes still carry the heat, so more scattering can raise them.", "Branches are counted from the lowest at each wavevector.", "The phonons' mesh has 117 wavevectors, and a listed mode's share of the heat is that of all its equivalent wavevectors together. The modes nearest Γ also stand for the longer waves that the mesh misses, so their shares, and those of the lowest frequencies, depend on the mesh.", "Tunnelling between branches is in the conductivity, and is left out of the shares of the heat and of the medians.", "An element's sites are numbered in the order in which the structure lists them.", "Wavevectors q are in the reciprocal axes of the conventional cell.", "The remaining notes are on the crystal's structure and ground state.", "The gap in r²SCAN is typically 20 to 30% too narrow, by our tests."], "caution": "Some of these results are doubtful; see the notes after them.", "values": {"conductivity_W_per_m_K": 0.94, "conductivity_by_axis_W_per_m_K": {"a": 0.82, "b": 0.73, "c": 1.3}, "isotopically_pure_conductivity_W_per_m_K": 0.94, "conductivity_in_100_nm_grains_W_per_m_K": 0.85, "conductivity_by_axis_within_one_100_nm_grain_W_per_m_K": {"a": 0.73, "b": 0.67, "c": 1.1}, "frequency_below_which_heat_is_carried_in_100_nm_grains_cm-1": {"50%": 49, "90%": 117}, "percent_of_heat_by_the_lowest_three_branches_in_100_nm_grains": 41, "lattice_thermal_diffusivity_mm2_per_s": 0.56, "isochoric_heat_capacity_MJ_per_m3_K": 1.67, "heat_carriers": {"median_free_path_nm": 6.9, "median_speed_km_per_s": 2.0, "median_lifetime_ps": 3.8, "percent_of_heat_capacity_that_carries_half_the_heat": 0.91}, "frequency_below_which_heat_is_carried_cm-1": {"50%": 43, "90%": 112}, "percent_of_heat_by_frequency_cm-1": {"0 to 20": 11, "20 to 40": 37, "40 to 60": 17, "60 to 80": 11, "80 to 100": 9, "100 to 120": 6, "120 to 140": 4, "over 140": 4}, "percent_of_heat_by_branch": {"1": 17, "2": 25, "3": 4, "4": 7, "5": 2, "6": 2, "7 to 120": 42}, "modes_that_carry_the_most_heat": [{"branch": 2, "at": "q = (0, 1/3, 1/13)", "equivalent_wavevectors": 4, "frequency_cm-1": 24, "speed_km_per_s": 2.5, "lifetime_ps": 21, "percent_of_heat": 5.0}, {"branch": 4, "at": "q = (1/3, 0, 0)", "equivalent_wavevectors": 2, "frequency_cm-1": 38, "speed_km_per_s": 4.3, "lifetime_ps": 7.2, "percent_of_heat": 4.0}, {"branch": 2, "at": "q = (0, 0, 1/13)", "equivalent_wavevectors": 2, "frequency_cm-1": 16, "speed_km_per_s": 2.6, "lifetime_ps": 26, "percent_of_heat": 3.5}, {"branch": 2, "at": "q = (1/3, 0, 0)", "equivalent_wavevectors": 2, "frequency_cm-1": 20, "speed_km_per_s": 2.5, "lifetime_ps": 18, "percent_of_heat": 3.3}, {"branch": 2, "at": "q = (1/3, 1/3, 1/13)", "equivalent_wavevectors": 8, "frequency_cm-1": 30, "speed_km_per_s": 2.2, "lifetime_ps": 9.4, "percent_of_heat": 3.3}, {"branch": 1, "at": "q = (0, 1/3, 1/13)", "equivalent_wavevectors": 4, "frequency_cm-1": 22, "speed_km_per_s": 2.2, "lifetime_ps": 13, "percent_of_heat": 2.5}, {"branch": 7, "at": "q = (1/3, 0, 1/13)", "equivalent_wavevectors": 4, "frequency_cm-1": 49, "speed_km_per_s": 3.3, "lifetime_ps": 4.3, "percent_of_heat": 2.0}, {"branch": 2, "at": "q = (0, 1/3, 0)", "equivalent_wavevectors": 2, "frequency_cm-1": 17, "speed_km_per_s": 2.6, "lifetime_ps": 14, "percent_of_heat": 2.0}], "heat_capacity_weighted_anharmonic_linewidth_percent_of_frequency": 5.4, "cubic_forces_at_classical_thermal_displacements_percent_of_harmonic": 25, "four_phonon_percent_of_heat_carrying_phonons_scattering": 10, "tunnelling_percent_of_conductivity": 38}, "structure": {"cell": {"a": 14.012, "b": 17.003, "c": 4.09}, "sites": [["La", "4c", 0.0355, 0.2203, 0.2474], ["La", "4c", 0.1914, 0.6421, 0.2463], ["La", "4c", 0.2486, 0.3899, 0.2427], ["In", "2a", 0, 0, 0.9244], ["In", "2b", 0, 0.5, 0.7462], ["S", "4c", 0.0193, 0.3984, 0.2461], ["S", "4c", 0.103, 0.912, 0.2628], ["S", "4c", 0.1058, 0.1068, 0.7489], ["S", "4c", 0.114, 0.7432, 0.7476], ["S", "4c", 0.1767, 0.2823, 0.7447], ["S", "4c", 0.1861, 0.5168, 0.7459]], "relaxed_in": "r²SCAN", "starting_structure": "a measured one from the Crystallography Open Database"}, "ground_state": {"method": "r²SCAN", "program": "dft", "energy_above_hull_meV_per_atom": 0, "magnetic_order": "none"}, "notes_on_the_results": {"notes": ["The conductivity would be 7% higher without four-phonon scattering, and 1% lower in the relaxation-time approximation.", "Our own correction for the longest sound waves, which phono3py's mesh samples poorly, gives 10% of the conductivity.", "The grains' walls are taken to scatter every phonon. The conductivity in grains includes 0.36 W/(m K) of tunnelling, which was calculated again with the walls' scattering added to the modes' widths. The values by axis within one grain include tunnelling.", "Tunnelling isn't calculated again for the mean values without four-phonon scattering and with one isotope of each element, but is held at 0.36 W/(m K).", "By the fitted force constants, the lowest optical mode at Γ is 29 cm⁻¹, with 56% of its kinetic energy on In (56% on In1), 30% on La (11% on La3) and 14% on S; and the lowest mode of the waves that double the cell, at q = (0, 1/2, 0), is 20 cm⁻¹, with 52% of its kinetic energy on La (18% on La3 and 17% on La1), 26% on In (21% on In1) and 22% on S. Under 40 cm⁻¹ the fit can be off by tens of cm⁻¹, and can hide a weak instability. A mode can be low because its atoms are heavy, so these shares needn't show which atom is held most loosely.", "At 600 K its phonons are strongly damped. Heat then also shifts their frequencies, which is left out, and can change the value by a third or more.", "A separate calculation of its harmonic spectrum, by frozen waves, found no imaginary mode at its own wavevectors."]}, "run_times": {"this_property": ["Drawing of randomly displaced supercells: 3 s on 4 vCPUs (AMD EPYC).", "r²SCAN single point, 74 runs: from 16 s (200 atoms, 1 k-point) to 7.4 min (200 atoms, 2×2×2 k-mesh) on 16 vCPUs, summing to 79 min.", "r²SCAN DFPT permittivity and Born charges with their ground state (40 atoms, 28 k-points, further k-points of its own for the field's response): 2.8 min on 16 vCPUs (AMD EPYC).", "phono3py and FourPhonon, phonon Boltzmann transport with three-phonon scattering and randomly sampled four-phonon processes, after a fit of force constants to given forces (40 atoms, 117 three-phonon q-points): 13 min on 16 vCPUs (Intel Xeon).", "Together these used 25 vCPU-hours."]}}